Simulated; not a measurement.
{"material": "amorphous Hf₀.₆Al₀.₄O₁.₈ on Ge", "family": "amorphous insulators on silicon, germanium and other cubic channels", "design": {"channel": "Ge", "host": "Hf", "guest": "Al", "share": 0.4, "nitrogen": 0}, "what": "one cell of amorphous Hf₀.₆Al₀.₄O₁.₈", "formula": "Al16Hf24O72", "method": "Quenched from the melt with the learned potential PET-MAD, which also gave the vibrations, and relaxed with its cell in r²SCAN (our DFT code). The gap with vibrations is from one snapshot, so its difference from the gap at rest is noisy. A gap is at Γ. It passes over one filled level for every 20 anions, and up to as many empty ones that are spread over fewer than ten atoms. The optical permittivity is from r²SCAN in VASP.", "check_against_measurements": {"summary": "This method failed its check, against internal photoemission from one group on 12 channels and photoemission from seven groups on silicon. Between channels, a change in the insulator's conduction edge over the channel's valence edge was 0.68 eV off (root mean square), where 0.5 was allowed and predicting no change gives 0.70. A change of insulator was 0.69 eV off for electrons, against 0.64, and 0.87 for holes, against 0.92. Without silica, both were about twice as far off as predicting no change. Against internal photoemission, the conduction edges of insulators other than silica lay 0.5 eV too low on silicon, on average, and 0.5 eV too high on germanium. Barriers for holes were 0.7 eV too high on average, and Al₂O₃'s and HfO₂'s on silicon 0.9 to 2.3 eV too high. Nine of the alloy channels weren't compared, SiGe among them. The channel's gap, which the barrier for electrons subtracts, is unchecked, as are the density, the permittivity and the bonds.", "properties": {}}, "caveats": ["By our own rule, a cell is partly crystallised if its cations' strongest Bragg peak is over half a perfect crystal's. Glassy ones have 0.15 to 0.4 of it, and some lie between.", "The hybrid's gaps of these glasses can miss those of real films by about 2 eV either way. Silica's is 9.9 eV against a measured 8.9 (Afanas'ev and Stesmans, 2000)."], "quench_ps": 13.8, "partly_crystallised": false, "density_g_cm3": 6.816, "optical_permittivity_zz": 3.524, "gap_ev": {"r2scan": 4.64, "hse06": 5.748, "dielectric_dependent_pbe0": 6.827, "dielectric_dependent_pbe0_with_vibrations": 6.62}, "cations": {"Al": {"anions_around": 4.375, "median_bond_angstrom": 1.799}, "Hf": {"anions_around": 6.375, "median_bond_angstrom": 2.113}}, "largest_force_left_ev_angstrom": 0.039, "structure_from_learned_potential": {"lattice_angstrom": [[11.281, 0.0, 0.0], [0.0, 11.281, 0.0], [0.0, 0.0, 11.281]], "sites_fractional": [["O", 0.4282, 0.8471, 0.9732], ["O", 0.3412, 0.6477, 0.8232], ["O", 0.9436, 0.6629, 0.268], ["Hf", 0.5019, 0.3024, 0.313], ["O", 0.3583, 0.407, 0.2616], ["Hf", 0.1701, 0.597, 0.9798], ["Hf", 0.1663, 0.4454, 0.3045], ["O", 0.6357, 0.6431, 0.5725], ["Hf", 0.7495, 0.6644, 0.7341], ["O", 0.7579, 0.5316, 0.3584], ["O", 0.2168, 0.4842, 0.1178], ["O", 0.6598, 0.1193, 0.7907], ["O", 0.746, 0.4861, 0.7861], ["O", 0.2317, 0.2569, 0.9282], ["O", 0.7369, 0.7461, 0.1398], ["Hf", 0.4707, 0.5205, 0.8509], ["Al", 0.9405, 0.0538, 0.9343], ["Hf", 0.2946, 0.8362, 0.8579], ["O", 0.4695, 0.2527, 0.143], ["Hf", 0.0953, 0.3406, 0.84], ["O", 0.8871, 0.6419, 0.6307], ["Al", 0.7038, 0.8689, 0.2343], ["Al", 0.6778, 0.0505, 0.9325], ["Hf", 0.3751, 0.5774, 0.1843], ["O", 0.9446, 0.8243, 0.0712], ["O", 0.991, 0.4105, 0.2591], ["O", 0.6531, 0.9066, 0.8813], ["O", 0.5239, 0.6497, 0.1123], ["Al", 0.9849, 0.0644, 0.4399], ["O", 0.2119, 0.9145, 0.0054], ["O", 0.5274, 0.1097, 0.5982], ["O", 0.6906, 0.7901, 0.3642], ["Al", 0.2632, 0.8476, 0.1366], ["O", 0.099, 0.2658, 0.6658], ["O", 0.9881, 0.3509, 0.9915], ["O", 0.2029, 0.4706, 0.8687], ["Hf", 0.8651, 0.492, 0.9387], ["O", 0.8096, 0.1066, 0.9818], ["Al", 0.9749, 0.7893, 0.9153], ["O", 0.9991, 0.5984, 0.0255], ["O", 0.1368, 0.1024, 0.4813], ["Al", 0.9886, 0.1525, 0.6963], ["O", 0.5361, 0.8813, 0.535], ["O", 0.8039, 0.9882, 0.2327], ["O", 0.8982, 0.4003, 0.4997], ["Hf", 0.5824, 0.786, 0.0048], ["Hf", 0.0871, 0.7299, 0.361], ["Al", 0.4051, 0.0868, 0.4986], ["Al", 0.3962, 0.8394, 0.5967], ["O", 0.1725, 0.2791, 0.1922], ["O", 0.1326, 0.8425, 0.2242], ["O", 0.8543, 0.6851, 0.8785], ["Hf", 0.193, 0.08, 0.9476], ["O", 0.1866, 0.3596, 0.4475], ["Hf", 0.4981, 0.5608, 0.5068], ["Hf", 0.313, 0.3152, 0.0821], ["O", 0.22, 0.9972, 0.7883], ["O", 0.5841, 0.119, 0.032], ["O", 0.9805, 0.9185, 0.3733], ["O", 0.794, 0.544, 0.0963], ["O", 0.4346, 0.4809, 0.6686], ["O", 0.973, 0.4588, 0.7852], ["O", 0.1236, 0.7426, 0.881], ["O", 0.5909, 0.6515, 0.8641], ["Hf", 0.1538, 0.9423, 0.6056], ["Al", 0.8889, 0.6795, 0.122], ["O", 0.7428, 0.3458, 0.9602], ["O", 0.6395, 0.1752, 0.2748], ["O", 0.3817, 0.6833, 0.5581], ["O", 0.4269, 0.1359, 0.3504], ["O", 0.4996, 0.5911, 0.3312], ["Hf", 0.6634, 0.5846, 0.227], ["O", 0.3227, 0.1139, 0.0666], ["Al", 0.6601, 0.7904, 0.5122], ["O", 0.9807, 0.1241, 0.2817], ["Hf", 0.0001, 0.2638, 0.1541], ["O", 0.7215, 0.838, 0.6535], ["O", 0.0392, 0.0795, 0.0608], ["Hf", 0.999, 0.5137, 0.6089], ["O", 0.535, 0.3384, 0.8055], ["O", 0.5865, 0.9171, 0.144], ["O", 0.3364, 0.2129, 0.5763], ["O", 0.9859, 0.0262, 0.6091], ["Hf", 0.9866, 0.9519, 0.2002], ["O", 0.4149, 0.461, 0.0094], ["O", 0.2332, 0.6204, 0.3096], ["Al", 0.8112, 0.2794, 0.5427], ["O", 0.8377, 0.1537, 0.4486], ["Hf", 0.7125, 0.2995, 0.7879], ["O", 0.2527, 0.8001, 0.6816], ["O", 0.0304, 0.1516, 0.8471], ["O", 0.9556, 0.9275, 0.8539], ["O", 0.3185, 0.9614, 0.5311], ["O", 0.0422, 0.56, 0.4303], ["Hf", 0.4622, 0.056, 0.1716], ["Al", 0.9088, 0.5073, 0.3577], ["Hf", 0.4891, 0.2971, 0.6334], ["Al", 0.1881, 0.2393, 0.5368], ["O", 0.3644, 0.923, 0.2192], ["Al", 0.7965, 0.1369, 0.2927], ["O", 0.2823, 0.6997, 0.0834], ["O", 0.1115, 0.803, 0.5157], ["O", 0.8218, 0.2509, 0.1837], ["O", 0.6689, 0.3118, 0.6063], ["O", 0.8592, 0.2365, 0.6897], ["Hf", 0.5986, 0.966, 0.7008], ["Al", 0.2769, 0.6412, 0.6745], ["O", 0.1632, 0.551, 0.6406], ["O", 0.4966, 0.3807, 0.4728], ["Hf", 0.6642, 0.2666, 0.1013], ["O", 0.6119, 0.4091, 0.2039], ["O", 0.4465, 0.89, 0.7421]]}, "structure_after_r2scan": {"lattice_angstrom": [[11.559, 0.064, 0.261], [0.064, 11.053, -0.122], [0.261, -0.122, 11.196]], "sites_fractional": [["O", 0.4307, 0.8536, 0.976], ["O", 0.344, 0.6514, 0.8217], ["O", 0.9346, 0.6699, 0.2718], ["Hf", 0.5025, 0.3128, 0.3065], ["O", 0.3501, 0.4065, 0.2637], ["Hf", 0.1704, 0.5976, 0.9856], ["Hf", 0.1588, 0.4518, 0.3065], ["O", 0.6403, 0.6345, 0.5748], ["Hf", 0.7606, 0.663, 0.728], ["O", 0.7526, 0.5253, 0.3568], ["O", 0.2107, 0.4838, 0.1216], ["O", 0.6585, 0.1161, 0.7839], ["O", 0.7527, 0.4853, 0.7846], ["O", 0.2254, 0.2616, 0.9367], ["O", 0.7357, 0.7483, 0.1308], ["Hf", 0.466, 0.5209, 0.8549], ["Al", 0.9431, 0.0493, 0.9303], ["Hf", 0.3009, 0.8379, 0.86], ["O", 0.47, 0.2496, 0.1416], ["Hf", 0.0981, 0.3434, 0.8441], ["O", 0.8962, 0.6307, 0.6268], ["Al", 0.6991, 0.8691, 0.2329], ["Al", 0.6807, 0.0442, 0.9221], ["Hf", 0.3729, 0.5786, 0.1869], ["O", 0.9412, 0.828, 0.0701], ["O", 0.9886, 0.4162, 0.2597], ["O", 0.6514, 0.898, 0.8728], ["O", 0.5225, 0.6542, 0.1219], ["Al", 0.9877, 0.0633, 0.4434], ["O", 0.2146, 0.9176, 0.0089], ["O", 0.5213, 0.1071, 0.596], ["O", 0.6805, 0.7721, 0.3536], ["Al", 0.26, 0.849, 0.1385], ["O", 0.0949, 0.2747, 0.6638], ["O", 0.9896, 0.355, 0.9951], ["O", 0.2067, 0.4747, 0.8639], ["Hf", 0.8658, 0.4924, 0.9358], ["O", 0.8081, 0.0982, 0.971], ["Al", 0.9807, 0.7806, 0.9146], ["O", 0.9979, 0.6061, 0.0198], ["O", 0.1401, 0.1013, 0.4796], ["Al", 0.9849, 0.1625, 0.6966], ["O", 0.5388, 0.874, 0.5328], ["O", 0.8011, 0.9852, 0.2413], ["O", 0.8969, 0.4023, 0.4957], ["Hf", 0.5787, 0.7847, 0.006], ["Hf", 0.0776, 0.7398, 0.3646], ["Al", 0.405, 0.0898, 0.4946], ["Al", 0.3971, 0.8395, 0.595], ["O", 0.1699, 0.2763, 0.1982], ["O", 0.1261, 0.8427, 0.22], ["O", 0.8565, 0.6847, 0.8742], ["Hf", 0.1903, 0.0825, 0.9506], ["O", 0.1663, 0.3676, 0.4551], ["Hf", 0.5049, 0.5542, 0.5118], ["Hf", 0.3125, 0.311, 0.0888], ["O", 0.2262, 0.0039, 0.791], ["O", 0.5902, 0.1121, 0.031], ["O", 0.9757, 0.9136, 0.3769], ["O", 0.799, 0.543, 0.0998], ["O", 0.4344, 0.4787, 0.6721], ["O", 0.9805, 0.4614, 0.7862], ["O", 0.1318, 0.7427, 0.8849], ["O", 0.5874, 0.6444, 0.8701], ["Hf", 0.1582, 0.9485, 0.6117], ["Al", 0.887, 0.6814, 0.124], ["O", 0.7483, 0.3428, 0.9593], ["O", 0.6455, 0.1878, 0.2816], ["O", 0.3871, 0.6799, 0.5583], ["O", 0.4315, 0.1373, 0.3457], ["O", 0.4982, 0.5749, 0.335], ["Hf", 0.6633, 0.5887, 0.2288], ["O", 0.3233, 0.1161, 0.0616], ["Al", 0.6608, 0.78, 0.5072], ["O", 0.9851, 0.1228, 0.2854], ["Hf", 0.0025, 0.2662, 0.157], ["O", 0.725, 0.8365, 0.6404], ["O", 0.0327, 0.079, 0.0587], ["Hf", 0.0138, 0.4988, 0.6034], ["O", 0.534, 0.3402, 0.8104], ["O", 0.5817, 0.9168, 0.1526], ["O", 0.3336, 0.219, 0.574], ["O", 0.9884, 0.0316, 0.61], ["Hf", 0.9827, 0.9516, 0.2008], ["O", 0.4081, 0.4655, 0.0172], ["O", 0.2278, 0.6277, 0.3096], ["Al", 0.809, 0.2841, 0.543], ["O", 0.8373, 0.1526, 0.4517], ["Hf", 0.7083, 0.3022, 0.7891], ["O", 0.2551, 0.8026, 0.6825], ["O", 0.0289, 0.1543, 0.8447], ["O", 0.9697, 0.92, 0.8485], ["O", 0.3224, 0.9631, 0.5317], ["O", 0.0369, 0.5668, 0.4274], ["Hf", 0.4551, 0.0536, 0.1673], ["Al", 0.9022, 0.5142, 0.3617], ["Hf", 0.4901, 0.2922, 0.6372], ["Al", 0.1894, 0.2414, 0.5342], ["O", 0.3538, 0.9258, 0.223], ["Al", 0.7943, 0.1385, 0.2989], ["O", 0.286, 0.6997, 0.0812], ["O", 0.1165, 0.8115, 0.5173], ["O", 0.8294, 0.2395, 0.1789], ["O", 0.667, 0.3127, 0.6078], ["O", 0.857, 0.2444, 0.6888], ["Hf", 0.5966, 0.9616, 0.6951], ["Al", 0.2793, 0.6402, 0.6751], ["O", 0.1672, 0.5543, 0.6353], ["O", 0.5002, 0.3713, 0.4765], ["Hf", 0.6747, 0.2563, 0.1021], ["O", 0.6134, 0.4096, 0.1922], ["O", 0.4461, 0.8894, 0.7411]]}, "run_times": ["r²SCAN and HSE06 on the channel's crystal in our DFT code (8 atoms): 44 s on 16 vCPUs (Intel Xeon).", "melt, quench and vibrations of the glass with PET-MAD, 6 runs (112 atoms): 1,629 to 2,533 s each on 4 vCPUs (AMD EPYC).", "r²SCAN relaxation of the glass in our DFT code, 6 runs (112 atoms): 223 to 724 s each on 16 vCPUs (AMD EPYC, Intel Xeon).", "levels of the glass in our DFT code, once with HSE06 and twice with dielectric-dependent PBE0, 6 runs (112 atoms): 414 to 774 s each on 16 vCPUs (AMD EPYC, Intel Xeon).", "melt and quench of the insulator on the channel with PET-MAD, 10 runs (230 atoms): 593 to 1,357 s each on 16 vCPUs (AMD EPYC, Intel Xeon).", "r²SCAN relaxation of the stack in our DFT code, 10 runs (230 atoms): 301 to 715 s each on 16 vCPUs (AMD EPYC, Intel Xeon)."]}